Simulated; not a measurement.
{"formula": "ZnGeP2", "space_group": "I-42d", "property": "the electronic and static permittivities, Born charges and optical vibrations at Γ", "method": {"name": "the dielectric response, starting from the crystal as relaxed in LDA", "program": "our DFT code", "run_in": "LDA", "as_run": ["Our DFT code calculated the response to a field and the vibrations at Γ by perturbation theory in LDA, for the relaxed crystal. The k-mesh may be coarse for the vibrations. It wasn't refined further, since a small error in their forces would change the static permittivity by under 4%."], "by_quantity": ["birefringence: LDA, of the electrons alone, at long wavelengths; in size", "refractive index: LDA, of the electrons alone, at long wavelengths"], "in_general": "Perturbation theory gives the electronic permittivity and, except in most magnets, the Born charges. Where it can't take the ground state's functional, another stands in. Harmonic vibrations give the ions' part. Against measurements, r²SCAN's electronic permittivity was typically 5% off (HSE06's 2%), at worst 31% high or 66% low, and the top frequency 3%. Across 120 crystals, r²SCAN's static permittivity was typically 4% off below 20, and 21% above. Our DFT code gives the electrons' response and force constants. A repeat uses VASP. Our own scripts take slopes where runs give only forces or Berry phases, impose symmetry and sum rules, find the modes, and apply Gonze and Lee's formulas.", "caveats": ["In our tests r²SCAN's ε∞ was 7% above measurement in GaAs, but 29% in Cu₂O, whose band edge has d states."]}, "notes": ["Our DFT code calculated the response to a field and the vibrations at Γ by perturbation theory in LDA, for the relaxed crystal. The k-mesh may be coarse for the vibrations. It wasn't refined further, since a small error in their forces would change the static permittivity by under 4%."], "caution": "Some of these results are doubtful; see the notes after them.", "structure": {"cell": {"a": 5.373, "c": 10.626}, "sites": [["Zn", "4a", 0, 0, 0], ["Ge", "4b", 0, 0, 0.5], ["P", "8d", 0.2504, 0.25, 0.125]], "relaxed_in": "LDA", "starting_structure": "a measured one from the Crystallography Open Database"}, "values": {"electronic_permittivity": 12.34, "static_permittivity": 13.8, "refractive_index": 3.513, "birefringence": 0.042, "lowest_optical_vibration_at_Γ_in_cm⁻¹": 96, "highest_vibration_at_Γ_without_the_longitudinal_shift_in_cm⁻¹": 393, "highest_vibration_at_Γ_with_the_longitudinal_shift_in_cm⁻¹": 399}, "notes_on_the_results": {"notes": ["Electronic permittivity ε∞, with the ions held: 12.24 in the plane of a and b and 12.54 along c, with a mean of 12.34. Well below the gap and above the vibrations, the mean gives a refractive index of 3.513, and the birefringence is 0.042, with the higher index for a field along c. In LDA, whose gaps are usually too narrow, the least direct gap is only 1.18 eV, so the index and the figures that follow from it may be too large. In our tests r²SCAN's ε∞ was 7% above measurement in GaAs, but 29% in Cu₂O, whose band edge has d states.", "Born charges in e, as means over directions: Zn +1.41, Ge +2.06, P −1.74.", "Static permittivity, with the ions free and the cell held: 13.6 in the plane of a and b and 14.0 along c, with a mean of 13.8. Of the 1.42 that the ions add to the mean, 0.44 comes from the vibration at 377 cm⁻¹ (kinetic energy 73% P and 27% Ge), 0.40 from that at 349 cm⁻¹ (73% P and 19% Zn) and 0.27 from that at 367 cm⁻¹ (73% P and 22% Ge). The lowest vibration that adds 0.1 or more is at 340 cm⁻¹ (79% P and 21% Zn), and adds 0.18. The polar vibrations' mean frequency, weighted by what each adds and taken over inverse squares, is 362 cm⁻¹. That leaves out those under 340 cm⁻¹, which together add only 0.05.", "Optical vibrations at Γ, without the longitudinal shift, in cm⁻¹: 96* (×2), 122*, 124, 140* (×2), 207* (×2), 244, 326, 328, 340* (×2), 349*, 362, 367* (×2), 377* (×2), 386, 393*. Those marked * are infrared-active. The lowest one's kinetic energy is 57% Zn, 22% P and 21% Ge, and the highest one's 82% P and 17% Ge. With the field that a long polar wave brings, the highest frequency in any direction is 399 cm⁻¹."], "on_the_method": {"caveats": ["In LDA, whose gaps are usually too narrow, the least direct gap is only 1.18 eV, so the index and the figures that follow from it may be too large."]}}, "run_times": {"this_calculation": ["Our DFT code, LDA DFPT Γ-point phonons, permittivity and Born charges with their ground state (8 atoms, 147 k-points, 2,400-point non-uniform k-mesh for the field's response in a reduced basis): 8.0 min on 16 vCPUs (Intel Xeon)."]}}